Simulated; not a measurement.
{"formula": "C5H7N3", "space_group": "P2_12_12_1", "property": "band gap under pressure", "method": {"name": "r²SCAN+rVV10, from cells of slightly less and more volume with the shape and atoms relaxed, at 0 K", "program": "dft", "known_error": "In our tests of r²SCAN on nine mostly stiff crystals without moments, the gap's dE/d ln V was on average 1.0 eV from the measured one and its dE/dP 7 meV per GPa, though a soft crystal's error per GPa can be many times that."}, "notes": ["Its molecules, chains or layers are only weakly bound to one another, so the modulus, and any slope per GPa, is rough.", "The remaining notes are on the crystal's structure and ground state.", "In a crystal of molecules, the gap in r²SCAN+rVV10 was typically 35 to 45% narrower than by G₀W₀ in our tests."], "values": {"gap_slope_with_pressure_meV_per_GPa": -68.2, "gap_slope_with_log_volume_eV": 1.07, "least_direct_gap_slope_with_log_volume_eV": 2.04, "hydrostatic_bulk_modulus_GPa": 15.7}, "structure": {"cell": {"a": 5.552, "b": 7.121, "c": 12.466}, "sites": [["C", "4a", 0.0335, 0.0402, 0.3589], ["C", "4a", 0.0602, 0.5478, 0.9523], ["C", "4a", 0.1213, 0.5899, 0.0571], ["C", "4a", 0.205, 0.0856, 0.9952], ["C", "4a", 0.2492, 0.9459, 0.3872], ["H", "4a", 0.0594, 0.6723, 0.6668], ["H", "4a", 0.0378, 0.1544, 0.0179], ["H", "4a", 0.0843, 0.0385, 0.7407], ["H", "4a", 0.1065, 0.0585, 0.1971], ["H", "4a", 0.1575, 0.6663, 0.2611], ["H", "4a", 0.1825, 0.5859, 0.8877], ["H", "4a", 0.2106, 0.3389, 0.5743], ["N", "4a", 0.022, 0.574, 0.2455], ["N", "4a", 0.1002, 0.1217, 0.8066], ["N", "4a", 0.1455, 0.9623, 0.5754]], "relaxed_in": "r²SCAN+rVV10", "starting_structure": "a measured one from the Crystallography Open Database"}, "ground_state": {"method": "r²SCAN+rVV10", "program": "dft", "energy_above_hull_meV_per_atom": 127, "band_gap_eV": 3.5, "magnetic_order": "none"}, "notes_on_the_results": {"notes": ["With 2% less and more volume (steps of 0.02 in ln V), and the shape and atoms relaxed, the pressure changes by +0.34 and −0.29 GPa, which is a bulk modulus of 15.7 GPa. Each 1% of volume changes a by 0.33%, b by 0.58% and c by 0.09%.", "The r²SCAN+rVV10 gap changes by −22 meV when squeezed and by +21 meV when stretched, so dE/d ln V is 1.07 eV and dE/dP is −68.2 meV per GPa.", "The least direct gap changes by −42 meV when squeezed and by +39 meV when stretched, so its dE/d ln V is 2.04 eV and its dE/dP is −129.8 meV per GPa."]}, "run_times": {"this_property": ["r²SCAN+rVV10 relaxation in a fixed cell, 6 runs (60 atoms, 80 k-points): from 20 s (1 step) to 98 s (11 steps) on 16 vCPUs (Intel Xeon), summing to 6.4 min.", "r²SCAN+rVV10 single point with band energies, 3 runs (60 atoms, bands at 25 k-points): from 15 s to 20 s (both of those: 24 k-points) on 16 vCPUs (Intel Xeon), summing to 50 s.", "Together these used 1.9 vCPU-hours."]}}